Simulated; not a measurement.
{"property": "binding energies and charge levels of a defect pair", "host": "4H-SiC", "formula": "SiC", "space_group": "P6_3mc", "defect": "Mg on a site of Si next to vanadium (V, which isn't a vacancy) on a site of Si", "symbol": "Mg_Si–V_Si", "method": "The defects' values and the gaps are calculated by DFT, and not measured. The main ones are the hybrid HSE06's, with r²SCAN's beside them where those were obtained. The program is the DFT code, a plane-wave PAW code, at 420 eV, with one mean-value k-point in each supercell. In every functional the cell is held at r²SCAN's lattice, and the host's sites and the distances between them are r²SCAN's. At each charge r²SCAN relaxed many starts in the small cell (sites, bonds made or broken, spins and random moves), and the best of those in the main cell. HSE06 then relaxed the best few at the charges that might be stable, with further starts where a carrier might settle on one atom. In the main cell the lowest states' energies add r²SCAN's change from that k-point to a 2×2×2 mesh. Charged cells have Kumagai and Oba's correction (Phys. Rev. B 89, 195205), by our own code, with the static permittivity. Band edges are the perfect crystal's in the same functional, a hybrid's from a coarse mesh plus r²SCAN's change to a fine one, and they aren't shifted to the measured gap. As a check of the size, r²SCAN's lowest structures were relaxed again in the large cell. There is no spin–orbit coupling, dispersion term or vibrational energy. Each run's spin is collinear and fixed. Open shells with no net spin were tried only on dangling bonds in a covalent crystal, or where some moments had turned over by themselves. Holes on separate anions were mostly tried only with parallel spins, so their net spin is undecided.", "known_error": "Against 60 measured levels of pairs, most of them in Si and none a deep one in an oxide, this method's HSE06 missed by 0.09 eV on average and by at most 0.42, so close levels or spins may be in the wrong order, and 14 of the 60 came out metastable or at or beyond a band's edge. Against 18 measured binding energies HSE06 missed by 0.21 eV on average and by at most 0.74, nearly always binding too strongly. Other functionals' values weren't checked against measurements. Levels in wide-gap oxides and nitrides are probably less sure, since they move with the share of exact exchange. The large cell moved about 95% of r²SCAN's levels and bindings by 0.09 eV or less, though it tends to move a layered host's further. Searching 61 defects again, with three times the random moves, found a lower state in HSE06 for 5 of them, by 0.2 to 0.5 eV, and at 7 of 183 stable charges.", "definitions": "The two parts are nearest neighbours of their kinds of site, and an interstitial lies beside its partner or on an atom beside it. A binding energy is the separate parts' energy less the pair's, so it's positive where they attract. At a fixed charge the parts share it in the cheapest way that their counted states allow, which may leave a hole (h⁺) or an electron (e⁻) to the crystal. At a given Fermi level each has its own stable charge, and electrons come and go at that level. A neutral defect is the lowest of its neutral state and its charged ones with their carriers given to the crystal, at the band's edge or self-trapped. Each charge has the lowest sites, shape and spin that were found for it, so a level may join states on unlike sites. Levels are thermodynamic. Stable charges, structures and unlabelled values are HSE06's. A level at or just beyond an edge is of a localised state, and may lie inside the real gap, above all where HSE06's is too narrow. Another functional's values are for the same charges, from its own valence band, and may lie outside its own gap. They're left out where no such state was obtained in it, or its lowest isn't counted. A state isn't counted if a carrier has over 30% of its weight spread on the far half of the atoms, so shallow, hydrogen-like levels are missing, and such a donor or acceptor shows as charged across the gap. Nor is one in which the host breaks down at an extreme charge, by joining its anions with more holes than the parts bring or by further atoms leaving their sites, though most that have a milder charge's shape do count, as do most pairs with v_O at +2. Such states weren't searched in full. A state's energy is its cell's less the perfect cell's, with its electrons exchanged at the valence band's top and no reservoir for its atoms. Its nearest atoms are in Å from its middle. An atom's moment is the spin in its share of the cell, which can be a neighbour's dangling bond's. A small v is a vacancy.", "notes_with_values_in_HSE06_unless_they_name_another_method": [], "band_gap_eV": {"HSE06": 3.14, "r2SCAN": 2.6}, "binding_energies": {"at_fixed_charge": [{"reaction": "Mg_Si(0) + V_Si(+1) → Mg_Si–V_Si(+1)", "binding_eV": {"HSE06": 0.55, "r2SCAN": 0.49, "r2SCAN_in_the_large_cell": 0.54}}, {"reaction": "Mg_Si(-1) + V_Si(+1) → Mg_Si–V_Si(0)", "binding_eV": {"HSE06": 0.9, "r2SCAN": 0.86, "r2SCAN_in_the_large_cell": 0.86}}, {"reaction": "Mg_Si(-1) + V_Si(0) → Mg_Si–V_Si(-1)", "binding_eV": {"HSE06": 1.27, "r2SCAN": 1.41, "r2SCAN_in_the_large_cell": 1.43}}, {"reaction": "Mg_Si(-2) + V_Si(0) → Mg_Si–V_Si(-2)", "binding_eV": {"HSE06": 0.39, "r2SCAN": 0.38, "r2SCAN_in_the_large_cell": 0.39}}], "by_fermi_level_in_HSE06": [{"fermi_level": "the valence band's top", "reaction": "Mg_Si(+1) + V_Si(+1) + e⁻ → Mg_Si–V_Si(+1)", "binding_eV": {"HSE06": 0.23}}, {"fermi_level": "mid-gap", "reaction": "Mg_Si(-2) + V_Si(0) → Mg_Si–V_Si(-1) + e⁻", "binding_eV": {"HSE06": 0.85}}, {"fermi_level": "the conduction band's bottom", "reaction": "Mg_Si(-2) + V_Si(-1) → Mg_Si–V_Si(-2) + e⁻", "binding_eV": {"HSE06": -0.79}}], "between_neutral_defects_in_HSE06": {"binding_eV": {"HSE06": 1.29}, "with_their_carriers_in_the_crystal": []}}, "stable_charges_in_HSE06": [1, 0, -1, -2], "charge_transition_levels": [{"transition": "(+1/0)", "above_valence_band_eV": {"HSE06": 0.34, "r2SCAN": 0.06, "r2SCAN_in_the_large_cell": 0.12}, "below_conduction_band_in_HSE06_eV": 2.8}, {"transition": "(0/-1)", "above_valence_band_eV": {"HSE06": 0.71, "r2SCAN": 0.45, "r2SCAN_in_the_large_cell": 0.42}, "below_conduction_band_in_HSE06_eV": 2.43}, {"transition": "(-1/-2)", "above_valence_band_eV": {"HSE06": 2.04, "r2SCAN": 1.91, "r2SCAN_in_the_large_cell": 1.88}, "below_conduction_band_in_HSE06_eV": 1.1}], "levels_at_or_just_beyond_an_edge_in_HSE06": [{"transition": "(-2/-3)", "above_valence_band_eV": {"HSE06": 3.22, "r2SCAN": 2.95, "r2SCAN_in_the_large_cell": 2.91}, "below_conduction_band_in_HSE06_eV": -0.08}], "parts_alone": {"Mg_Si": {"stable_charges_in_HSE06": [1, 0, -1, -2], "charge_transition_levels": [{"transition": "(+1/0)", "above_valence_band_eV": {"HSE06": 0.32, "r2SCAN": 0.02, "r2SCAN_in_the_large_cell": 0.07}, "below_conduction_band_in_HSE06_eV": 2.82}, {"transition": "(0/-1)", "above_valence_band_eV": {"HSE06": 0.69, "r2SCAN": 0.43, "r2SCAN_in_the_large_cell": 0.44}, "below_conduction_band_in_HSE06_eV": 2.45}, {"transition": "(-1/-2)", "above_valence_band_eV": {"HSE06": 1.15, "r2SCAN": 0.88, "r2SCAN_in_the_large_cell": 0.84}, "below_conduction_band_in_HSE06_eV": 1.99}]}, "V_Si": {"stable_charges_in_HSE06": [1, 0, -1], "charge_transition_levels": [{"transition": "(+1/0)", "above_valence_band_eV": {"HSE06": 1.08, "r2SCAN": 0.99, "r2SCAN_in_the_large_cell": 0.99}, "below_conduction_band_in_HSE06_eV": 2.06}, {"transition": "(0/-1)", "above_valence_band_eV": {"HSE06": 1.96, "r2SCAN": 1.76, "r2SCAN_in_the_large_cell": 1.76}, "below_conduction_band_in_HSE06_eV": 1.18}]}}, "states": [{"method": "HSE06, with r²SCAN's change to the finer mesh in its energy", "charge": 1, "stable_for_fermi_levels_eV": [0.0, 0.34], "net_spin_μB": 2, "structure": "One Mg lies on a 4-fold site of Si, with 4 C at 2.09 to 2.16 Å. One V lies on a 4-fold site of Si, with 4 C at 1.81 to 1.97 Å. Those two atoms are 3.04 Å apart. Its largest moments, in μB, are 0.47 on C, 0.42 on C, 0.39 on C and 0.11 on Mg.", "energy_eV": {"HSE06": -3557.121}, "of_which_Kumagai_Oba_correction_eV": 0.199, "nearest_atoms": ["Mg 0.78 -0.45 1.22", "V -0.78 0.45 -1.22", "C -0.94 0.54 0.58", "C -0.74 2.26 -1.85", "C -2.33 -0.49 -1.85", "C 0.84 -0.49 -1.80", "C 2.56 0.53 0.63", "C 0.81 -2.49 0.62", "C 0.81 -0.47 3.38"], "next_state_found": {"method": "HSE06, with r²SCAN's change to the finer mesh in its energy", "higher_by_eV": {"HSE06": 0.04}, "net_spin_μB": 2, "structure": "One Mg lies on a 4-fold site of Si, with 4 C at 2.09 to 2.16 Å. One V lies on a 4-fold site of Si, with 4 C at 1.81 to 1.94 Å. Those two atoms are 3.06 Å apart. Its largest moments, in μB, are 0.46 on C, 0.42 on C, 0.40 on C and 0.11 on Mg."}}, {"method": "HSE06, with r²SCAN's change to the finer mesh in its energy", "charge": 0, "stable_for_fermi_levels_eV": [0.34, 0.71], "net_spin_μB": 1, "structure": "One V lies on a 4-fold site of Si, with 4 C at 1.82 to 1.93 Å. One Mg lies on a 4-fold site of Si, with 4 C at 2.06 to 2.17 Å. Those two atoms are 3.07 Å apart. Its largest moments, in μB, are 0.50 on C and 0.10 on C.", "energy_eV": {"HSE06": -3556.784}, "of_which_Kumagai_Oba_correction_eV": 0, "nearest_atoms": ["V 0.00 -0.87 1.27", "Mg 0.00 0.87 -1.27", "C 0.00 0.90 0.87", "C -1.58 -1.76 0.62", "C 1.59 -1.77 0.62", "C 0.01 -0.87 3.20", "C -1.71 -0.06 -1.95", "C 1.72 -0.05 -1.96", "C 0.01 2.92 -1.97"], "next_state_found": {"method": "HSE06, with r²SCAN's change to the finer mesh in its energy", "higher_by_eV": {"HSE06": 0.06}, "net_spin_μB": 1, "structure": "One Mg lies on a 4-fold site of Si, with 4 C at 2.05 to 2.13 Å. One V lies on a 4-fold site of Si, with 4 C at 1.81 to 1.94 Å. Those two atoms are 3.05 Å apart. Its largest moments, in μB, are 0.35 on C and 0.28 on C."}}, {"method": "HSE06, with r²SCAN's change to the finer mesh in its energy", "charge": -1, "stable_for_fermi_levels_eV": [0.71, 2.04], "net_spin_μB": 0, "structure": "One Mg lies on a 4-fold site of Si, with 4 C at 2.07 to 2.15 Å. One V lies on a 4-fold site of Si, with 4 C at 1.80 to 1.96 Å. Those two atoms are 3.10 Å apart.", "energy_eV": {"HSE06": -3556.074}, "of_which_Kumagai_Oba_correction_eV": 0.114, "nearest_atoms": ["Mg 0.00 0.92 1.24", "V 0.00 -0.92 -1.24", "C 0.00 -1.11 0.55", "C 1.59 -1.80 -1.88", "C -1.59 -1.81 -1.88", "C 0.00 0.95 -1.84", "C -1.72 1.88 0.60", "C 1.72 1.88 0.60", "C 0.00 0.88 3.34"], "next_state_found": {"method": "HSE06, with r²SCAN's change to the finer mesh in its energy", "higher_by_eV": {"HSE06": 0.04}, "net_spin_μB": 0, "structure": "One V lies on a 4-fold site of Si, with 4 C at 1.81 to 1.95 Å. One Mg lies on a 4-fold site of Si, with 4 C at 2.06 to 2.15 Å. Those two atoms are 3.10 Å apart."}}, {"method": "HSE06, with r²SCAN's change to the finer mesh in its energy", "charge": -2, "stable_for_fermi_levels_eV": [2.04, 3.14], "net_spin_μB": 1, "structure": "One Mg lies on a 4-fold site of Si, with 4 C at 2.08 to 2.11 Å. One V lies on a 4-fold site of Si, with 4 C at 1.85 to 2.01 Å. Those two atoms are 3.04 Å apart. Its largest moments, in μB, are 1.02 on V.", "energy_eV": {"HSE06": -3554.038}, "of_which_Kumagai_Oba_correction_eV": 0.555, "nearest_atoms": ["Mg 0.76 1.32 0.02", "V -0.76 -1.32 -0.02", "C 0.83 -0.67 -0.70", "C -2.41 -0.40 -0.63", "C -0.75 -3.22 -0.63", "C -0.77 -1.33 1.99", "C -0.94 2.30 -0.67", "C 2.48 2.29 -0.66", "C 0.77 1.32 2.11"], "next_state_found": {"method": "HSE06, with r²SCAN's change to the finer mesh in its energy", "higher_by_eV": {"HSE06": 0.07}, "net_spin_μB": 1, "structure": "One V lies on a 4-fold site of Si, with 4 C at 1.86 to 2.00 Å. One Mg lies on a 4-fold site of Si, with 4 C at 2.07 to 2.11 Å. Those two atoms are 3.06 Å apart. Its largest moments, in μB, are 1.02 on V."}}, {"method": "HSE06, with r²SCAN's change to the finer mesh in its energy", "charge": -3, "stable_for_fermi_levels_eV": null, "net_spin_μB": 2, "structure": "One Mg lies on a 4-fold site of Si, with 4 C at 2.09 Å. One V lies on a 4-fold site of Si, with 4 C at 1.92 to 2.05 Å. Those two atoms are 3.09 Å apart. Its largest moments, in μB, are 1.79 on V.", "energy_eV": {"HSE06": -3550.822}, "of_which_Kumagai_Oba_correction_eV": 1.337}], "search": {"charges_tried": [-5, -4, -3, -2, -1, 0, 1, 2, 3], "r2SCAN_relaxations_in_the_small_cell": 495, "r2SCAN_relaxations_in_the_main_cell": 44, "HSE06_relaxations": 16}, "host_crystal": {"lattice": "relaxed in r²SCAN", "primitive_cell_Å": ["3.0775 0.0000 0.0000", "-1.5388 2.6652 0.0000", "0.0000 0.0000 10.0765"], "atoms_Å": ["Si 0.0000 0.0000 10.0762", "Si 0.0000 0.0000 5.0380", "Si 0.0000 1.7768 2.5194", "Si 1.5388 0.8884 7.5577", "C 0.0000 0.0000 1.8885", "C 0.0000 0.0000 6.9268", "C 0.0000 1.7768 4.4143", "C 1.5388 0.8884 9.4526"], "static_permittivity_in_r2SCAN_xx_yy_zz": [9.7, 9.7, 10.4], "supercells": {"small": {"atoms": 96, "nearest_image_Å": 10.7}, "main": {"atoms": 160, "nearest_image_Å": 12.3, "matrix": [[0, 4, 0], [2, -1, -1], [-5, -2, 0]], "k_point": [0.188, 0.145, 0.25]}, "large": {"atoms": 320, "nearest_image_Å": 15.9}}}, "run_times": ["search of many r²SCAN relaxations, four at a time, in the small cell, 13 runs (96 atoms): 590 to 1,888 s each on 16 vCPUs (AMD EPYC).", "r²SCAN relaxation, in the main cell, 45 runs: 28 to 188 s each on 8 vCPUs (AMD EPYC, Intel Xeon).", "HSE06 band edges, in the primitive cell (8 atoms): 8 s on 32 vCPUs (AMD EPYC).", "r²SCAN band edges, in the primitive cell, 2 runs (8 atoms): 6 to 10 s each on 32 vCPUs (AMD EPYC).", "HSE06 relaxation, in the main cell, 17 runs: 5 to 12 s each on one H100.", "r²SCAN single point, in the main cell on 2×2×2 k-points, 33 runs: 35 to 113 s each on 16 vCPUs (AMD EPYC, Intel Xeon).", "r²SCAN single point, in the main cell, 15 runs: 22 to 51 s each on 8 vCPUs (AMD EPYC, Intel Xeon).", "r²SCAN relaxation, in the large cell: 31 s on 32 vCPUs (AMD EPYC).", "r²SCAN relaxation, in the large cell, 5 runs: 5 to 8 s each on one H100."]}